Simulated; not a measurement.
{"formula": "Ba3MgGe2", "space_group": "Ibam", "property": "Bader charges", "method": {"name": "r²SCAN, with Bader's analysis of the density", "program": "our DFT code", "known_error": "In our tests on over 100 crystals, our DFT code's and VASP's mean charges of an element differed by 0.01 e in the median, and by about 0.3 e at most, in perchlorates, where our DFT code's match a calculation with all the electrons."}, "notes": ["Sites are numbered by element in the order of the structure's list, and are given only where an element's atoms differ by 0.05 e or more.", "A Bader charge is not an oxidation state: in a salt it's usually smaller, and in an alloy it also counts how the atoms share the space.", "Our own script averages the atoms' charges, and gives any maximum of the density on a bond between two like atoms of a non-metal or metalloid to those atoms."], "caution": "The crystal's structure or ground state is in some doubt; see the notes after the results.", "values": {"mean_charges_e": {"Ba": 1.09, "Mg": 1.4, "Ge": -2.34}, "charges_of_unlike_sites_e": {"Ba1": 1.01, "Ba2": 1.14}, "mean_basin_volumes_Å3": {"Ba": 33.2, "Mg": 9.2, "Ge": 51.2}}, "structure": {"cell": {"a": 7.838, "b": 15.394, "c": 7.002}, "sites": [["Ba", "4a", 0, 0, 0.25], ["Ba", "8j", 0.1869, 0.3193, 0], ["Mg", "4b", 0.5, 0, 0.25], ["Ge", "8j", 0.2081, 0.6077, 0]], "relaxed_in": "r²SCAN", "starting_structure": "a calculated one from the Alexandria database"}, "ground_state": {"method": "r²SCAN", "program": "our DFT code", "energy_above_hull_meV_per_atom": 74, "magnetic_order": "none"}, "notes_on_the_results": {"notes": ["The remaining notes are on the crystal's structure and ground state.", "In r²SCAN, a gap as narrow as this crystal's is often half the real one, or less."]}, "run_times": {"this_property": ["Our DFT code, r²SCAN single point with Bader charges (12 atoms, 96 k-points): 23 s on 4 vCPUs (AMD EPYC)."]}}